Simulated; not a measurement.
{"formula": "Ca2Au2In3Ga", "space_group": "Cm", "property": "relaxed structure and formation energy", "method": {"name": "r²SCAN", "program": "our DFT code", "known_error": "On alloys and other crystals with few anions or none in our tests, it missed measured formation enthalpies by 0.05 eV per atom and volumes by 1.5% on average. Its competing phases and elements may have used any of our builds. Put on one zero, their energies agreed within 0.13 meV per atom in nine of ten, but about one magnetic run in fifty ended in another state."}, "notes": ["A learned potential took the relaxation's first steps, and DFT finished it. No distortion of lower symmetry was looked for, except any that an order of spins or orbitals brings, so the crystal may be unstable against one.", "The values with spin–orbit coupling rest on a further run, with no atom moved. All the others leave it out. In our tests on six compounds, our DFT code and VASP differed by 0.01 eV per atom on average in the coupling's effect on the formation energy.", "The hull is built from a list of measured and predicted phases of these elements, in the same method. Most of those were relaxed by a learned potential and then loosely by DFT, which in a few left the potential's cell as it was.", "In our tests the cohesive energies of 22 transition metals missed by 0.4 eV per atom on average, and a compound carries its elements' errors in proportion.", "The states at the Fermi level are averaged over about 0.1 eV.", "A label such as Ca1 counts that element's sites, in the structure's order.", "The formation energy is relative to fcc Ca, fcc Au, tetragonal In and α-Ga.", "Our list of phases has no other structure of this formula, so none was compared."], "structure": {"cell": {"a": 10.72, "b": 4.567, "c": 7.394, "beta": 91.24}, "sites": [["Ca", "2a", 0, 0, 0], ["Ca", "2a", 0.1595, 0, 0.5246], ["Au", "2a", 0.2828, 0, 0.9828], ["Au", "2a", 0.8667, 0, 0.5164], ["In", "2a", 0.4389, 0, 0.3016], ["In", "2a", 0.4574, 0, 0.703], ["In", "2a", 0.7125, 0, 0.199], ["Ga", "2a", 0.7173, 0, 0.8078]], "relaxed_in": "r²SCAN", "before_relaxation": {"source": "a calculated one from the Open Quantum Materials Database", "space_group": "Cm", "cell": {"a": 10.822, "b": 4.593, "c": 7.508, "beta": 91.23}, "sites": [["Ca", "2a", 0, 0, 0], ["Ca", "2a", 0.1559, 0, 0.521], ["Au", "2a", 0.2823, 0, 0.9849], ["Au", "2a", 0.8635, 0, 0.5169], ["In", "2a", 0.4391, 0, 0.3024], ["In", "2a", 0.4544, 0, 0.7051], ["In", "2a", 0.7123, 0, 0.1993], ["Ga", "2a", 0.7155, 0, 0.8062]]}}, "values": {"formation_energy_eV_per_atom": -0.629, "energy_above_hull_meV_per_atom": 9, "cohesive_energy_eV_per_atom": 3.26, "band_gap_eV": 0.0, "states_at_fermi_level_per_eV_per_atom": 0.27, "unenhanced_sommerfeld_coefficient_mJ_per_K2_per_mol_of_atoms": 0.64, "density_g_per_cm3": 8.15, "volume_Å3_per_atom": 22.62, "magnetic_order": "none", "formation_energy_with_spin_orbit_eV_per_atom": -0.644, "band_gap_with_spin_orbit_eV": 0.0, "states_at_fermi_level_with_spin_orbit_per_eV_per_atom": 0.28, "dimensions_of_bonding": 3, "is_polar": true, "nearest_neighbours_Å": {"Au–Ga": 2.71, "Au–In": 2.82, "Ca–Au": 3.04}, "neighbours": {"Ca1": "3 Au (1 at 3.04 and 2 at 3.26 Å), 7 In at 3.19 to 3.52 Å and 3 Ga (1 at 3.32 and 2 at 3.58 Å)", "Ca2": "4 Au (1 at 3.14, 2 at 3.19 and 1 at 3.61 Å), 2 Ga at 3.15 Å and 8 In at 3.38 to 3.65 Å", "Au1": "2 Ga at 2.71 Å, 4 In (1 at 2.82, 1 at 2.86 and 2 at 2.90 Å) and 4 Ca (1 at 3.04, 2 at 3.26 and 1 at 3.61 Å)", "Au2": "1 Ga at 2.71 Å, 5 In (2 at 2.83, 1 at 2.84 and 2 at 2.90 Å) and 3 Ca (1 at 3.14 and 2 at 3.19 Å)", "In1": "3 Au (1 at 2.86 and 2 at 2.90 Å), 4 In (1 at 2.97, 1 at 3.05 and 2 at 3.41 Å) and 5 Ca (2 at 3.27, 1 at 3.45 and 2 at 3.65 Å)", "In2": "3 Au (1 at 2.82 and 2 at 2.83 Å), 1 Ga at 2.88 Å, 1 In at 2.97 Å and 5 Ca (2 at 3.19 and 3 at 3.43 Å)", "In3": "3 Au (1 at 2.84 and 2 at 2.90 Å), 1 Ga at 2.89 Å, 3 In (1 at 3.05 and 2 at 3.41 Å) and 5 Ca (2 at 3.38, 1 at 3.44 and 2 at 3.52 Å)", "Ga": "3 Au at 2.71 Å, 2 In at 2.88 and 2.89 Å and 5 Ca (2 at 3.15, 1 at 3.32 and 2 at 3.58 Å) [2 more In at 3.54 Å]"}, "shortest_distances_of_other_pairs_Å": {"Ca–Ca": 3.94}, "lowest_mixture_of_other_formulas": [{"formula": "CaAuIn2", "space_group": "Cmcm", "share_of_atoms": 0.5, "formation_energy_eV_per_atom": -0.638, "structure_is_from": "the Materials Project"}, {"formula": "CaAuInGa", "space_group": "C2/m", "share_of_atoms": 0.5, "formation_energy_eV_per_atom": -0.638, "structure_is_from": "OQMD"}], "energy_above_that_mixture_meV_per_atom": 9}, "notes_on_the_results": {"notes": ["No moments survive from a start with parallel spins."]}, "run_times": {"relaxation_and_ground_state": ["The learned potential PET-MAD, first guess at the structure, which DFT may not use (8 atoms): 10 s on 4 vCPUs (Intel Xeon).", "Our DFT code, r²SCAN single point, 3 runs (8 atoms): from 8 s (200 k-points, light settings) to 20 s (60 k-points, spin-polarised) on 4 vCPUs (AMD EPYC), summing to 42 s.", "Our DFT code, r²SCAN single point (8 atoms, 540 k-points): 16 s on 16 vCPUs (AMD EPYC).", "Our DFT code, r²SCAN relaxation, 2 runs (8 atoms, 5 steps): 18 s (240 k-points) and 25 s (540 k-points) on 16 vCPUs (AMD EPYC).", "Our DFT code, r²SCAN single point with band energies (8 atoms, 240 k-points, bands at 353 k-points): 15 s on 16 vCPUs (AMD EPYC).", "Our DFT code, r²SCAN single point with density of states (8 atoms, 108 k-points, 864-point k-mesh for the density of states): 12 s on 16 vCPUs (AMD EPYC).", "Our DFT code, r²SCAN+SOC single point with density of states (8 atoms, 108 k-points, 864-point k-mesh for the density of states): 43 s on 16 vCPUs (AMD EPYC).", "Together these used 38 vCPU-minutes."]}}